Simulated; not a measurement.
{"molecule": "GaH3(OH2)", "what": "The cross section and rate for the ionisation of aquatrihydridogallium by electrons, with its polarisability, in the gas", "formula": "H5GaO", "ligands": {"OH2": "aqua"}, "about": "Each species is calculated as one molecule in vacuum, in its lowest form found. Molecules are chosen to fill series, and some have never been made.", "series": ["The ions of MH3(OH2), in the gas", "The ions of Ga(OH2)X3, in the gas", "The ions of GaH3L (L neutral), in the gas", "The ions of GaHₙ(OH2), in the gas"], "method": {"structure": "The lowest form found of the neutral, a singlet, from starts that the learned potential OrbMol-v2 proposed. It was relaxed in ωB97X-D3(BJ), in PySCF.", "cross_section": "The binary-encounter-Bethe (BEB) model of Kim and Rudd (Phys. Rev. A 50, 3954), a formula with no fitted constant, on the binding and kinetic energies of Hartree–Fock orbitals from PySCF 2.15.1. Those are in def2-TZVP. The level with the largest share (99%) of the orbital that ωB97X-D3(BJ)'s ion lacks is moved to ωB97M-V's vertical ionisation energy, as is any that lies above that, and the others keep Hartree–Fock's energies, which are often too deep. The rates depend strongly on those levels, so they're rougher than the peak. It's the total over all the ions that a collision gives, but leaves out excitation followed by autoionisation. Orbitals of like energies are listed together. Atoms beyond Ne have that basis uncontracted, and SBKJC core potentials, after Huo and Kim (Chem. Phys. Lett. 319, 576). Ionisation from those cores is left out.", "on_G₀W₀'s_levels": "The same sum, on ωB97X-D3(BJ)'s orbitals in that basis, with their binding energies from PySCF's G₀W₀ (density-fitted, by analytic continuation), and with no level moved. Each estimates a band of the photoelectron spectrum, without spin–orbit coupling, though beyond about 20 eV a real band often breaks up into satellites. Levels that DFT puts deeper than 40 eV only keep DFT's energies, and are marked so. A level's make-up is Löwdin's, in the free atoms' orbitals.", "dipole_and_polarisability": "ωB97M-V without its VV10 term, in PySCF, with all electrons in x2c-TZVPPall and diffuse functions. The polarisability is the electronic part alone, from the dipole in small static fields."}, "checks_against_measurements": ["On 13 measured peak cross sections of main-group molecules (etchants, CO2 and halides of Si, Ga, Ge and Sn), BEB on Hartree–Fock's levels is off by a mean of 1.54 Å² (20.6%), and it misses the limits that were set beforehand (20% in values, 50% in their differences, and 85% of those with the right sign). Its mean signed error is -9.8%, and its largest is 3.71 Å². Its differences between related molecules are 38% off, and 10 of the 11 that are clearly not zero have the right sign. On those 13, BEB on G₀W₀'s levels is off by 22.7%, and misses the limits too. On 7 more (alcohols, oxides of nitrogen and C2H2), which are too few to judge, the two are off by 12.5% and 20.6%, or 16.1% and 19.5% with a rough value for SiMe4.", "The rates, and the cross sections away from the peak, aren't checked.", "On 240 measured photoelectron bands up to 20 eV, of 50 small closed-shell molecules with no metal (matched in order), G₀W₀ is off by a mean of 0.24 eV (1.6%) and at most 1.0 eV, which passes the limit of 3% that was set beforehand. On 58 measured first bands of closed shells, many with heavy atoms, G₀W₀ is off by a mean of 0.15 eV (1.3%) and at most 0.5 eV, which passes the limit of 3% that was set beforehand. Radicals' aren't checked.", "On 16 measured polarisabilities (of hydrides, halides, three metallocenes and OsO4), ωB97M-V is off by a mean of 0.31 Å³ (3.6%), which passes the limit of 6% that was set beforehand, as do its trends. It had no case like this one, so this counts as unchecked."], "vertical_ionisation_energy_eV": {"ωB97M-V": 10.35, "PBE0-D3(BJ)": 10.14, "r²SCAN-D4": 10.03, "B2GP-PLYP-D3(BJ)": 10.3, "CCSD(T)": 10.42}, "Hartree–Fock_orbitals_[binding_eV,kinetic_eV,electrons]": [[10.9, 21.1, 4, "moved to the ionisation energy"], [14.5, 35.5, 2], [16.8, 52.2, 2], [18.6, 50.6, 2], [21.6, 49.5, 2], [31.0, 350.7, 10], [38.9, 71.8, 2], [122.2, 166.8, 6], [178.2, 88.6, 2], [561.6, 794.4, 2]], "BEB_cross_section_Å²": {"12 eV": 0.508, "15 eV": 1.41, "20 eV": 2.84, "30 eV": 4.82, "50 eV": 6.4, "70 eV": 6.74, "100 eV": 6.58, "200 eV": 5.37, "500 eV": 3.36, "1000 eV": 2.13}, "its_peak": {"eV": 74, "Å²": 6.75}, "BEB_rate_coefficient_for_Maxwellian_electrons_m³_per_s": {"kT = 2 eV": {"value": 2.3e-16, "with_the_methods'_highest_and_lowest_ionisation_energies": [2.2e-16, 2.9e-16]}, "kT = 3 eV": {"value": 1.8e-15, "with_the_methods'_highest_and_lowest_ionisation_energies": [1.7e-15, 2.1e-15]}, "kT = 5 eV": {"value": 1.1e-14, "with_the_methods'_highest_and_lowest_ionisation_energies": [1e-14, 1.2e-14]}, "kT = 10 eV": {"value": 5e-14, "with_the_methods'_highest_and_lowest_ionisation_energies": [5e-14, 5.4e-14]}}, "on_G₀W₀'s_levels": {"G₀W₀_levels_[binding_eV,kinetic_eV,electrons,make-up]": [[10.5, 23.5, 4, "62% H 1s, 34% Ga 4p"], [13.6, 50.5, 2, "57% O 2p, 22% H 1s"], [15.4, 48.5, 2, "59% O 2p"], [17.2, 44.2, 2, "59% O 2p, 20% Ga 4s"], [20.6, 51.1, 2, "70% O 2p, 28% H 1s"], [25.5, 351.6, 10, "99% Ga 3d"], [34.2, 72.1, 2, "70% O 2s, 24% H 1s"], [104.4, 165.7, 6, "100% Ga 3p", "DFT's"], [155.2, 87.9, 2, "99% Ga 3s", "DFT's"], [525.0, 793.8, 2, "100% O 1s", "DFT's"]], "BEB_cross_section_Å²": {"12 eV": 0.404, "15 eV": 1.28, "20 eV": 2.77, "30 eV": 4.87, "50 eV": 6.62, "70 eV": 7.03, "100 eV": 6.92, "200 eV": 5.74, "500 eV": 3.64, "1000 eV": 2.32}, "its_peak": {"eV": 77, "Å²": 7.05}, "BEB_rate_coefficient_for_Maxwellian_electrons_m³_per_s": {"kT = 2 eV": 2e-16, "kT = 3 eV": 1.6e-15, "kT = 5 eV": 1e-14, "kT = 10 eV": 5e-14}, "agreement": "Its first level, at 10.50 eV, is 1% above ωB97M-V's vertical ionisation energy without its spin–orbit shift. Its peak is 4% above that on Hartree–Fock's levels, and its rate at kT = 3 eV is 9% below theirs."}, "in_ωB97M-V": {"dipole_moment_D": 3.68, "mean_polarisability_Å³": 6.37}, "atoms_in_ωB97X-D3(BJ)_Å": "Ga 0.000 0.000 0.000; H -0.172 -0.997 -1.197; H 0.614 1.429 -0.267; H -0.860 -0.205 1.307; O 1.848 -0.802 0.898; H 2.515 -0.106 0.919; H 1.673 -1.048 1.814", "run_times": ["ωB97X-D3(BJ) relaxations of a neutral species, with its vibrations, and its single points in four functionals and with spin–orbit coupling, and its ions at that structure, its Hartree–Fock orbitals and its dipole in small fields, in PySCF (7 atoms): 117 s on 4 vCPUs (AMD EPYC).", "ωB97X-D3(BJ) single points of a neutral and its cation, with the neutral's Hartree–Fock orbitals and G0W0 levels, in PySCF (7 atoms): 26 s on 4 vCPUs (AMD EPYC)."]}